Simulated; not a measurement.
{"formula": "Ca6MgZn5", "space_group": "Cmmm", "property": "orbital make-up of the electronic states", "method": {"name": "r²SCAN, with Löwdin's projections of the states", "program": "our DFT code", "known_error": "In our tests on 61 crystals, our DFT code and VASP agreed within 0.05 eV on a centre and 1 point on a share nine times in ten, but another choice of orbitals often changes a share by 10 to 60% of itself, and typically moves a centre by 0.1 eV, or by 0.3 for an early metal's d and 0.7 for a metal's p."}, "notes": ["Our DFT code projects the states on free atoms' orbitals, made orthogonal by Löwdin's method, and our own script averages over energy, so counts and shares are approximate.", "A shell's centre is the mean energy of the middle 80% of its filled states, over all its element's atoms, and its marks are the means around their 10% and 90% points. Its count includes its share of the bonds, so a formally empty shell has one too.", "In our tests against measurement (in arXiv:1505.05245 and arXiv:2007.11150), r²SCAN put the d states of Zn and Cd 1.6 to 3.2 eV too high.", "Energies are from the Fermi level, and states are counted down to −17 eV. A shell may have gaps between its marks, so its centre is a mean and needn't be a level. Weight in a distant band can pull a mark far out, and the centre too.", "Densities of states are of both spins, and are converged to about 5%, except beside narrow peaks and in dips. Those at the Fermi level are averaged over about 0.1 eV, so beside a steep edge they take in its tail.", "The empty d shell of Ca is projected on for the shares, and not for the counts.", "The d shell of Ca is wide enough to take in part of the neighbours' states, so its weight at the Fermi level can be too high."], "caution": "Some of these results are doubtful; see the notes after them.", "values": {"filled_shells": {"Zn 3d": {"electrons_per_atom": 10.0, "centre_eV": -7.13, "lower_mark_eV": -7.2, "upper_mark_eV": -7.1}}, "states_at_the_fermi_level_per_eV_per_atom": 0.62, "mean_states_per_eV_per_atom_in_ranges_from_the_fermi_level": {"−1.5 to 0 eV": 0.57, "−0.3 to 0 eV": 0.68, "0 to 0.3 eV": 0.59, "0 to 1.5 eV": 0.5}, "shares_at_the_fermi_level_percent": {"Ca 3d": 52, "the rest": 48}, "states_at_the_fermi_level_per_eV_per_atom_of_its_element": {"Ca 3d": 0.65, "Zn 3d": 0.005}}, "structure": {"cell": {"a": 5.219, "b": 15.711, "c": 7.443}, "sites": [["Ca", "4k", 0, 0, 0.2649], ["Ca", "8n", 0, 0.3282, 0.2547], ["Mg", "2b", 0.5, 0, 0], ["Zn", "2c", 0.5, 0, 0.5], ["Zn", "4i", 0, 0.1548, 0], ["Zn", "4j", 0, 0.1667, 0.5]], "relaxed_in": "r²SCAN", "starting_structure": "a calculated one from the Alexandria database"}, "ground_state": {"method": "r²SCAN", "program": "our DFT code", "energy_above_hull_meV_per_atom": 33, "magnetic_order": "none"}, "notes_on_the_results": {"notes": ["Within 1.5 eV of the Fermi level the density of states, per eV and atom and averaged over about 0.1 eV, is highest (0.93) at −0.50 eV. It stays above half of that from −0.88 to +0.97 eV. Within 1.5 eV of the Fermi level it is lowest (0.27) at the lower end of that range.", "The rest of the states lies in shells that aren't named, such as most elements' outer s, or in no orbital, as between the atoms. At the Fermi level it is so large that the named shells are a poor description. Most metals' empty p shells aren't projected on, so their neighbours' counts and shares take in part of that weight."]}, "run_times": {"this_property": ["Our DFT code, r²SCAN single point with density of states, 2 runs (12 atoms, 245 k-points, 1,521-point k-mesh for the density of states): 40 s each on 16 vCPUs (AMD EPYC).", "Of these, the runs added for the analysis of the shells (methods run: r²SCAN) used 11 vCPU-minutes.", "Of these, the runs added for the analysis of the Fermi level (methods run: r²SCAN) used 11 vCPU-minutes.", "A calculation may also rest on runs that weren't added for it."]}}